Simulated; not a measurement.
{"formula": "BiIrSe", "space_group": "P2_13", "property": "point defect", "of": {"defect": "Se vacancy"}, "method": {"name": "HSE06 supercell at one k-point, with the atoms held where r²SCAN left them after a search in PBEsol, and corrected for its size", "program": "VASP 6.6.1, with our DFT code for the band gap and the permittivities, our DFT code for the step to the valence-band top, and pydefect 0.10.1 for the correction", "known_error": "Seven anion vacancies' levels were 0.5 eV from measured ones on average. Any check of this hybrid's levels against measurement, here or in the notes, used r²SCAN's step from the supercell's highest filled level to the valence-band top. None was repeated with the hybrid's own step, which is used here. That step is calculated in our DFT code, and is taken to be the same in VASP."}, "notes": ["The remaining notes are on the crystal's structure and ground state.", "Without spin–orbit coupling, the gap in r²SCAN of a compound of Pb, Bi or Po can be far wider than the real one, as it is in PbTe and Bi₂Te₃.", "With spin–orbit coupling a gap in r²SCAN is usually too narrow, so it needn't be nearer the real one than the gap without."], "caution": "Some of these results are doubtful; see the notes after them.", "values": {"host_band_gap_eV": 1.18, "stable_charges": [2, 1, 0], "transition_levels": [{"charges": "+2/+1", "above_valence_band_eV": 0.27, "below_conduction_band_eV": 0.91}, {"charges": "+1/0", "above_valence_band_eV": 0.29, "below_conduction_band_eV": 0.88}]}, "structure": {"cell": {"a": 6.345}, "sites": [["Bi", "4a", 0.3703, 0.3703, 0.3703], ["Ir", "4a", 0.0132, 0.0132, 0.0132], ["Se", "4a", 0.6208, 0.6208, 0.6208]], "relaxed_in": "r²SCAN", "starting_structure": "a calculated one from the Materials Project"}, "ground_state": {"method": "r²SCAN", "program": "our DFT code", "energy_above_hull_meV_per_atom": 0, "magnetic_order": "none"}, "notes_on_the_results": {"notes": ["Charges from +2 to −2 were calculated, in a supercell of 48 atoms whose images lie 11.0 Å apart. There, at one mean-value k-point, away from Γ, VASP relaxed 14 defect structures with PBEsol, and then, with r²SCAN, the best at each charge that the defect held. A relaxation stops, often at its first step in the second functional, once it is predicted to gain under 4 meV more in the first or 8 meV in the second, and that gain is counted. One that runs out of steps may have up to 50 meV left. The size correction (after Kumagai and Oba) uses a static permittivity of 27.", "VASP then ran HSE06 on three of the defect's structures and on the perfect cell, with the atoms held. Those are the states that were stable in r²SCAN or might become so, and the hybrid hasn't tested any other charge. The valence-band top is the perfect cell's highest level, moved by HSE06's own step from its k-point to the true top, and the gap of 1.2 eV is HSE06's by our DFT code. These values leave out spin–orbit coupling, which narrows the ground state's gap by 0.16 eV. The step from the perfect cell's highest filled level to the valence-band top is 0.32 eV, by two HSE06 runs in our DFT code on r²SCAN's structures: the perfect supercell at its one k-point, and the crystal's own cell on a k-mesh. Having only one k-point shifts that level, usually downwards through the exact exchange, and counting the step from it cancels that error.", "As the Fermi level rises through the gap, the defect's charge goes from +2 to +1, then 0. (+2/+1) lies 0.27 eV above the valence-band top and 0.91 eV below the conduction-band bottom. (+1/0) lies 0.29 eV above the valence-band top and 0.88 eV below the conduction-band bottom. No negative state was found to be stable in the gap.", "Counting from the valence-band top, the study from r²SCAN's energies, in the same gap, has no level in the gap.", "At a charge of 0, its 3 nearest Ir (at first 2.57 Å away) move about 0.1 Å outwards, and its nearest Bi (at first 2.75 Å away) moves about 0.5 Å inwards. At a charge of +1, with one unpaired electron, its 3 nearest Ir (at first 2.57 Å away) move about 0.1 Å outwards, and its nearest Bi (at first 2.75 Å away) moves about 0.15 Å inwards. At a charge of +2, its 3 nearest Ir (at first 2.57 Å away) move about 0.1 Å outwards, and its nearest Bi (at first 2.75 Å away) moves about 0.1 Å outwards.", "That near the valence-band top, and at so high a charge, (+2/+1) may not lie in the gap at all, given the error of the correction for the cell's size.", "The charge +1 is stable by only 0.01 eV, which is within this method's error, so it may not be stable at all."]}, "run_times": {"this_property": ["Our DFT code, HSE06 single point with band energies (12 atoms, 54 k-points, bands at 4 k-points): 85 s on 16 vCPUs (AMD EPYC).", "Our DFT code, HSE06 single point (12 atoms, 54 k-points): 32 s on 16 vCPUs (AMD EPYC).", "Our DFT code, r²SCAN single point with band energies (12 atoms, 5×5×5 k-mesh, bands at 4 k-points): 17 s on 4 vCPUs (AMD EPYC).", "Our DFT code, r²SCAN DFPT Γ-point phonons, permittivity and Born charges with their ground state (12 atoms, 5×5×5 k-mesh, further k-points of its own for the field's response): 78 s on 16 vCPUs (AMD EPYC).", "pydefect, finite-size charge corrections, 17 runs: 2 to 3 s each on 4 vCPUs (Intel Xeon), summing to 36 s.", "Our DFT code, HSE06 single point of the perfect supercell for the step to the valence-band top (48 atoms, 1 k-point): 43 s on 16 vCPUs (Intel Xeon).", "Our DFT code, HSE06 single point with band edges for the step to the valence-band top (12 atoms, 64 k-points): 61 s on 16 vCPUs (Intel Xeon).", "Its runs, timed or not, include those on the perfect crystal, and the semilocal search for the defect's structures."]}}